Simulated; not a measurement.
{"formula": "KMg3AlSi3O10(OH)2", "space_group": "P1", "property": "relaxed structure and formation energy", "method": {"name": "r²SCAN", "program": "dft", "known_error": "On oxides and halides in our tests, it missed measured formation enthalpies by 0.07 eV per atom and volumes by 1% on average. Its competing phases and elements may have used any of our builds. Put on one zero, their energies agreed within 0.13 meV per atom in nine of ten, but about one magnetic run in fifty ended in another state."}, "notes": ["The hull is built from a list of measured and predicted phases of these elements, in the same method. Most of those were relaxed by a learned potential and then loosely by DFT, which in a few left the potential's cell as it was.", "A label such as Mg1 counts that element's sites, in the structure's order.", "Our list of phases has no other structure of this formula, so none was compared.", "The gap in r²SCAN is typically 20 to 30% too narrow, by our tests."], "structure": {"cell": {"a": 5.301, "b": 5.3, "c": 10.429, "alpha": 79.86, "beta": 84.04, "gamma": 59.99}, "sites": [["K", "1a", -0.0167, 0.0129, 0.0025], ["Mg", "1a", 0.3383, 0.8326, 0.5277], ["Mg", "1a", 0.6657, 0.1658, 0.5267], ["Mg", "1a", 0.9985, 0.5086, 0.527], ["Al", "1a", 0.6566, 0.7493, 0.7905], ["H", "1a", -0.0083, 0.1138, 0.7125], ["H", "1a", 0.0235, 0.8942, 0.3247], ["Si", "1a", 0.3425, 0.2596, 0.256], ["Si", "1a", 0.3236, 0.4142, 0.7942], ["Si", "1a", 0.6761, 0.5909, 0.2562], ["O", "1a", -0.0035, 0.1405, 0.6192], ["O", "1a", 0.0106, 0.87, 0.4178], ["O", "1a", 0.0015, 0.4773, 0.8488], ["O", "1a", 0.3355, 0.2123, 0.4113], ["O", "1a", 0.3309, 0.4662, 0.6336], ["O", "1a", 0.4021, 0.635, 0.8492], ["O", "1a", 0.507, 0.9442, 0.1979], ["O", "1a", 0.5178, 0.439, 0.1958], ["O", "1a", 0.5597, 0.0768, 0.8495], ["O", "1a", 0.6695, 0.5376, 0.4114], ["O", "1a", 0.6627, 0.8051, 0.6215], ["O", "1a", 1.0116, 0.4508, 0.1968]], "relaxed_in": "r²SCAN", "before_relaxation": {"source": "a calculated one from the Materials Project", "space_group": "P1", "cell": {"a": 5.361, "b": 5.364, "c": 10.579, "alpha": 79.11, "beta": 84.57, "gamma": 60.02}, "sites": [["K", "1a", 0, 0, 0], ["Mg", "1a", 0.338, 0.8324, 0.5276], ["Mg", "1a", 0.6671, 0.1649, 0.5266], ["Mg", "1a", 0.9988, 0.5089, 0.527], ["Al", "1a", 0.6668, 0.7393, 0.7897], ["H", "1a", 0.0004, 0.1024, 0.7123], ["H", "1a", 0.013, 0.9076, 0.3264], ["Si", "1a", 0.3327, 0.2722, 0.256], ["Si", "1a", 0.3346, 0.4036, 0.794], ["Si", "1a", 0.6655, 0.6043, 0.2562], ["O", "1a", 0.001, 0.1376, 0.6193], ["O", "1a", 0.0065, 0.8738, 0.4194], ["O", "1a", 0.0136, 0.4721, 0.8488], ["O", "1a", 0.3323, 0.2177, 0.4109], ["O", "1a", 0.3361, 0.4617, 0.6337], ["O", "1a", 0.4221, 0.6151, 0.8497], ["O", "1a", 0.4878, 0.9601, 0.1974], ["O", "1a", 0.5099, 0.4501, 0.1957], ["O", "1a", 0.5657, 0.0628, 0.8499], ["O", "1a", 0.6654, 0.5442, 0.4111], ["O", "1a", 0.6656, 0.8011, 0.6212], ["O", "1a", 0.9989, 0.4716, 0.1971]]}}, "values": {"formation_energy_eV_per_atom": -2.805, "energy_above_hull_meV_per_atom": 0, "cohesive_energy_eV_per_atom": 5.64, "band_gap_eV": 5.04, "gap_is_direct": true, "least_direct_gap_eV": 5.04, "density_g_per_cm3": 2.77, "volume_Å3_per_atom": 11.35, "magnetic_order": "none", "dimensions_of_bonding": 3, "is_polar": true, "nearest_neighbours_Å": {"H–O": 0.96, "Si–O": 1.59, "Al–O": 1.73, "Mg–O": 2.0, "K–O": 2.73}, "neighbours": {"K": "12 O (3 at 2.73 to 2.74 and 9 at 3.20 to 3.46 Å) [1 more O at 3.93 Å]", "Mg1, Mg2 and Mg3": "6 O at 2.00 to 2.15 Å [MgO₆ octahedron, angles 82 to 99°]", "Al": "4 O (1 at 1.73 and 3 at 1.75 Å) [AlO₄ tetrahedron]", "H1": "1 O at 0.96 Å, facing 1 O at 2.61 Å (O–H···O 123°)", "H2": "1 O at 0.96 Å, facing 1 O at 2.87 Å (O–H···O 119°, beyond van der Waals contact)", "Si1, Si2 and Si3": "4 O at 1.59 to 1.65 Å [SiO₄ tetrahedron]", "O1 and O2": "1 H at 0.96 Å and 3 Mg at 2.02 to 2.10 Å", "O3, O6 and O9": "1 Si at 1.63 Å, 1 Al at 1.75 Å (Si–O–Al 130°) and 1 K at 2.73 to 2.74 Å", "O4, O5 and O10": "1 Si at 1.59 to 1.65 Å and 3 Mg at 2.07 to 2.15 Å", "O7, O8 and O12": "2 Si at 1.65 Å (136 to 137° apart) and 2 K at 3.20 to 3.45 Å", "O11": "1 Al at 1.73 Å and 3 Mg at 2.00 Å"}, "shortest_distances_of_other_pairs_Å": {"Mg–Mg": 3.02, "Si–Si": 3.05, "Al–Si": 3.06, "Mg–Al": 3.22, "Mg–Si": 3.26, "K–Si": 3.73, "K–Al": 3.75}, "lowest_mixture_of_other_formulas": [{"formula": "Mg3Si2O5(OH)4", "space_group": "P6_3cm", "share_of_atoms": 0.364, "formation_energy_eV_per_atom": -2.427, "structure_is_from": "the Materials Project"}, {"formula": "KAlSiO4", "space_group": "P31c", "share_of_atoms": 0.318, "formation_energy_eV_per_atom": -3.024, "structure_is_from": "the Materials Project"}, {"formula": "Mg2SiO4", "space_group": "Pnma", "share_of_atoms": 0.212, "formation_energy_eV_per_atom": -3.079, "structure_is_from": "the Materials Project"}, {"formula": "Mg3Si4O10(OH)2", "space_group": "P-1", "share_of_atoms": 0.106, "formation_energy_eV_per_atom": -2.801, "structure_is_from": "the Materials Project"}], "energy_above_that_mixture_meV_per_atom": -10}, "measured": ["Measured on KMg3(AlSi3O10)(OH)2 (phlogopite, C2/m): density 2.82 g/cm³ (single crystal, natural mineral sample).", "Measured on KMg3(AlSi3O10)(OH)2 (phlogopite, C2/m): density 2.86 g/cm³ (specific gravity).", "Measured on KMg3(AlSi3O10)(OH)2 (phlogopite, C2/m): density 2.86 g/cm³ (given as specific gravity).", "Measured on KMg3AlSi3O10(OH)2 (phlogopite, C2/m): formation enthalpy -6226 kJ/mol, or -2.9331 eV/atom (298.15 K, disordered).", "Measured on KMg3AlSi3O10(OH)2 (phlogopite, C2/m): formation enthalpy -6203.9 kJ/mol, or -2.9227 eV/atom (recalculated with revised brucite enthalpy and heat capacity, solution calorimetry).", "Measured on KMg3AlSi3O10(OH)2 (phlogopite, C2/m): formation enthalpy -6226 kJ/mol (298.15 K, disordered)."], "notes_on_the_results": {"notes": ["DFT reaches this structure both by itself and after a learned potential has taken the relaxation's first steps. No distortion of lower symmetry was looked for, except any that an order of spins or orbitals brings, so the crystal may be unstable against one.", "Through its 6 O, each Mg shares edges with 6 Mg, and corners with 1 Al and 3 Si. Through its 4 O, Al shares corners with 3 Mg and 3 Si. Through their 4 O, Si1 and Si3 each share corners with 3 Mg and 3 Si (Si–O–Si 136 to 137°). Through its 4 O, Si2 shares corners with 3 Mg and 3 Al. That count leaves out K.", "The formation energy is relative to bcc K, hcp Mg, fcc Al, H₂ molecules, diamond Si and O₂ molecules.", "No moments survive from a start with parallel spins.", "The band gap is direct, at Γ. The valence bands are as high at the zone-boundary point k = (0, 0, 0.5), to within 0.01 eV. Here k is in the reciprocal axes of the conventional cell."]}, "run_times": {"relaxation_and_ground_state": ["The learned potential PET-MAD, first guess at the structure, which DFT may not use (22 atoms): 22 s on 4 vCPUs (AMD EPYC).", "r²SCAN single point, 2 runs (22 atoms, 40 k-points, spin-polarised): 32 to 40 s each on 4 vCPUs.", "r²SCAN relaxation (22 atoms, 40 k-points, 7 steps): 4 s on one H100 GPU.", "r²SCAN relaxation (22 atoms, 40 k-points, 9 steps): 3.8 min on 4 vCPUs (AMD EPYC 7R43).", "r²SCAN relaxation, 2 runs (22 atoms): 15 s (24 k-points, 6 steps) and 39 s (168 k-points, 2 steps) on 16 vCPUs (AMD EPYC).", "r²SCAN single point with band energies, 2 runs (22 atoms, 40 k-points): 12 s (bands at 14 k-points) and 57 s (bands at 139 k-points) on 4 vCPUs.", "Together these used 40 vCPU-minutes and 4 s of an H100."]}}